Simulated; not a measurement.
{"formula": "Y2ZrCo2", "space_group": "P4/mbm", "property": "orbital make-up of the electronic states", "method": {"name": "r²SCAN, with Löwdin's projections of the states", "program": "our DFT code", "known_error": "In our tests on 61 crystals, our DFT code and VASP agreed within 0.05 eV on a centre and 1 point on a share nine times in ten, but another choice of orbitals often changes a share by 10 to 60% of itself, and typically moves a centre by 0.1 eV, or by 0.3 for an early metal's d and 0.7 for a metal's p."}, "notes": ["Our DFT code projects the states on free atoms' orbitals, made orthogonal by Löwdin's method, and our own script averages over energy, so counts and shares are approximate.", "A shell's centre is the mean energy of the middle 80% of its filled states, over all its element's atoms, and its marks are the means around their 10% and 90% points. Its count includes its share of the bonds, so a formally empty shell has one too.", "Energies are from the Fermi level, and states are counted down to −12 eV, or −17 for Y 4d and Zr 4d. A shell may have gaps between its marks, so its centre is a mean and needn't be a level. Weight in a distant band can pull a mark far out, and the centre too.", "Densities of states are of both spins, and are converged to about 5%, except beside narrow peaks and in dips. Those at the Fermi level are averaged over about 0.1 eV, so beside a steep edge they take in its tail.", "The rest of the states lies in shells that aren't named, such as most elements' outer s, or in no orbital, as between the atoms. Most metals' empty p shells aren't projected on, so their neighbours' counts and shares take in part of that weight.", "The d shell of Y is wide enough to take in part of the neighbours' states, so its weight in the filled states and at the Fermi level can be too high.", "The remaining notes are on the crystal's structure and ground state.", "r²SCAN puts the magnetic metals Cr, Fe and Co too low in energy beside many of their compounds, so one that has been made can seem unstable, most of all where that element is among its competing phases.", "r²SCAN can give a metal moments that are too large, or that the real one lacks, and can choose the wrong order."], "structure": {"cell": {"a": 6.711, "c": 4.575}, "sites": [["Y", "4g", 0.1776, 0.6776, 0], ["Zr", "2b", 0, 0, 0.5], ["Co", "4h", 0.3845, 0.8845, 0.5]], "relaxed_in": "r²SCAN", "starting_structure": "a calculated one from the Alexandria database"}, "values": {"filled_shells": {"Y 4d": {"electrons_per_atom": 2.1, "centre_eV": -1.72, "lower_mark_eV": -3.3, "upper_mark_eV": -0.3}, "Zr 4d": {"electrons_per_atom": 3.1, "centre_eV": -1.62, "lower_mark_eV": -3.1, "upper_mark_eV": -0.4}, "Co 3d": {"electrons_per_atom": 7.9, "centre_eV": -1.86, "lower_mark_eV": -3.0, "upper_mark_eV": -0.7}}, "states_at_the_fermi_level_per_eV_per_atom": 0.94, "mean_states_per_eV_per_atom_in_ranges_from_the_fermi_level": {"−1.5 to 0 eV": 1.19, "−0.3 to 0 eV": 0.85, "0 to 0.3 eV": 0.88, "0 to 1.5 eV": 1.08}, "shares_at_the_fermi_level_percent": {"Y 4d": 29, "Co 3d": 29, "Zr 4d": 24, "the rest": 18}, "states_at_the_fermi_level_per_eV_per_atom_of_its_element": {"Y 4d": 0.69, "Zr 4d": 1.15, "Co 3d": 0.67}}, "ground_state": {"method": "r²SCAN", "program": "our DFT code", "energy_above_hull_meV_per_atom": 155, "magnetic_order": "antiferromagnetic"}, "notes_on_the_results": {"notes": ["Within 1.5 eV of the Fermi level the density of states, per eV and atom and averaged over about 0.1 eV, is highest (2.37) at the lower end of that range. Within 1.5 eV of the Fermi level it is lowest (0.66) at +0.30 eV.", "The remaining notes are on the crystal's structure and ground state.", "Another structure of this formula, one from Alexandria in space group Immm, lies 54 meV per atom below the crystal."]}, "run_times": {"this_property": ["Our DFT code, r²SCAN single point with density of states (20 atoms, 144 k-points, 700-point k-mesh for the density of states, spin-polarised): 2.4 min on 16 vCPUs (Intel Xeon)."]}}